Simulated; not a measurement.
{"formula": "Ba2IrPtZn6", "space_group": "Fm-3m", "property": "surface energy and work function", "of": {"face": "(1 1 1)", "termination": "half a plane of Pt, with BaZn3 at 1.41 Å beneath it as cut"}, "method": {"name": "r²SCAN on a slab", "program": "dft", "known_error": "In our r²SCAN tests, work functions were 0.2 eV too low on average and up to 0.7 (37 faces of 16 crystals), and five elements' mean surface energies within 21% of measurement; compounds' are untested."}, "notes": ["The surface stress is rough: in our test on one face of a metal, it went from 0.8 to 1.9 N/m with the mesh and the thickness.", "The cut leaves half of one plane on each side, and a face that ends in a whole plane can have very different values.", "The cut breaks 14.6 Ba–Zn (3.45 Å) and 7.3 Pt–Zn (2.45 Å) bonds per nm², for the two new faces together.", "The slab is bare and stoichiometric. A learned potential (PET-OMat) chose its cut and starting positions, from which r²SCAN relaxed it, with its middle held. A reconstruction may have been missed, and no other thickness was tried.", "The values leave out spin–orbit coupling."], "structure": {"cell": {"a": 9.758}, "sites": [["Ba", "8c", 0.25, 0.25, 0.25], ["Ir", "4a", 0, 0, 0], ["Pt", "4b", 0.5, 0.5, 0.5], ["Zn", "24e", 0.2486, 0, 0]], "relaxed_in": "r²SCAN", "starting_structure": "a calculated one from the Alexandria database", "slab": {"atoms": 60, "thickness_A": 16.9, "surface_cell": {"a": 6.9, "b": 11.95, "gamma": 90.0}}}, "values": {"surface_energy_J_per_m2": 0.98, "work_function_eV": 2.88, "tensile_surface_stress_averaged_over_directions_N_per_m": 0.3, "outer_atoms_move_out_from_slab_middle_A": {"Pt": -0.61}}, "ground_state": {"method": "r²SCAN", "program": "dft", "energy_above_hull_meV_per_atom": 0, "magnetic_order": "none"}, "notes_on_the_results": {"notes": ["Relaxing forms new Zn–Zn bonds of 2.52 Å.", "Another cut of this face gives 1.03 J/m², as the mean of its two sides."]}, "run_times": {"this_property": ["The learned potential PET-OMat, first guess at the structure, which DFT may not use (10 atoms): 7 s on 4 vCPUs (AMD EPYC).", "The learned potential PET-OMat, screening and relaxations of candidate slabs, 3 runs (at most 112 atoms): from 86 s (1 face) to 3.5 min (8 faces) on 16 vCPUs (Intel Xeon), summing to 6.7 min.", "r²SCAN relaxation in a fixed cell, 6 runs (cell with vacuum): from 41 s (30 atoms, 24 k-points, 4 steps) to 2.2 min (60 atoms, 24 k-points, 5 steps) on 16 vCPUs (Intel Xeon), summing to 6.2 min.", "r²SCAN single point, 7 runs: from 19 s (30 atoms, 48 k-points, cell with vacuum) to 2.0 min (60 atoms, 40 k-points, cell with vacuum) on 16 vCPUs, summing to 8.7 min.", "r²SCAN single point, 3 runs (10 atoms): from 75 s (768 k-points) to 2.5 min (912 k-points) on 4 vCPUs (Intel Xeon), summing to 5.2 min.", "Together these used 6.1 vCPU-hours.", "These runs were for 6 cuts of its faces together."]}}